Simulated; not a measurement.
{"formula": "Cu3AsSe3S", "space_group": "Cm", "property": "phonon spectrum", "method": {"name": "harmonic phonons by finite displacements in r²SCAN", "program": "The DFT code for the forces and phonopy 4.13 for the dynamical matrices, with our own scripts for the force constants, their interpolation and the sums", "known_error": "In our tests on crystals that r²SCAN makes metals without moments, the entropy at 298 K was typically 2% from the measured one and at worst 13% too low (13 crystals), the highest optical frequency at Γ, without any longitudinal shift, typically 4% and at worst 14% (14), and the zone's boundary wasn't tested. Those tests had phonopy's usual interpolation, and not this one, which hasn't been tested against measurement. It's least sure for the softest sound waves, which it can make too stiff or too soft, and so for the displacements, above all in layers, chains or molecules."}, "notes": ["The force constants are from frozen waves at 6 distinct wavevectors, on a superlattice that is at least 10 Å across.", "The electrons are smeared by 0.15 eV, which weakens any anomaly that comes from the Fermi surface.", "The sums over the modes are given whether or not the crystal survives to each temperature, and leave out anharmonicity, thermal expansion and the electrons' part.", "The k-points can move a metal's low modes far: in our tests a denser mesh raised one by half in one metal, and made a large imaginary one real in another.", "An instability that the Fermi surface causes between the calculated wavevectors could be missed, as could a weak one to a uniform strain.", "The Debye temperature is that of a Debye spectrum with the same mean frequency, and can lie far from the usual one, which rests on the sound waves.", "Wavevectors q are in the reciprocal axes of the conventional cell. After ≡ comes the shortest equivalent one.", "The remaining notes are on the crystal's structure and ground state.", "r²SCAN puts Cu's and Ag's filled d levels too high, so such a compound's gap is typically 0.6 to 1.1 eV too narrow, and can close."], "caution": "Some of these results are doubtful; see the notes after them.", "structure": {"cell": {"a": 7.739, "b": 7.787, "c": 6.666, "beta": 125.11}, "sites": [["Cu", "2a", 0, 0, 0], ["Cu", "4b", 0.0224, 0.2632, 0.5252], ["As", "2a", 0.5228, 0, 0.0103], ["Se", "2a", 0.1359, 0, 0.7512], ["Se", "4b", 0.1451, 0.2454, 0.2693], ["S", "2a", 0.6414, 0, 0.7601]], "relaxed_in": "r²SCAN", "starting_structure": "a calculated one from the Open Quantum Materials Database"}, "values": {"has_imaginary_modes": false, "highest_frequency_cm-1": 302, "optical_frequencies_at_gamma_cm-1": [64, 65, 77, 89, 93, 99, 144, 145, 154, 175, 180, 186, 187, 191, 193, 204, 223, 225, 268, 287, 295], "frequencies_at_zone_boundary_cm-1": {"q = (0, 0, 1/2)": [44, 48, 60, 64, 67, 76, 80, 83, 111, 121, 146, 152, 169, 185, 188, 191, 195, 196, 204, 231, 234, 276, 290, 300], "q = (1, 0, 0) ≡ (0, 1, 0)": [49, 54, 54, 57, 58, 69, 70, 93, 126, 134, 137, 149, 177, 179, 184, 189, 195, 199, 206, 223, 224, 267, 289, 295], "q = (1, 0, 1/2)": [50, 54, 55, 56, 57, 64, 72, 92, 130, 131, 137, 151, 173, 185, 186, 188, 191, 198, 200, 225, 229, 275, 285, 302], "q = (1/2, 1/2, 1/2)": [55, 59, 62, 67, 73, 82, 91, 96, 120, 126, 142, 149, 172, 179, 180, 192, 194, 196, 203, 217, 228, 277, 285, 302], "q = (1/2, 1/2, 0)": [56, 58, 63, 67, 73, 83, 92, 97, 120, 124, 141, 151, 173, 178, 185, 191, 193, 197, 200, 222, 229, 271, 288, 296]}, "dispersion_cm-1": {"(ζ, 0, 0)": {"ζ = 0": [0, 0, 0, 64, 65, 77, 89, 93, 99, 144, 145, 154, 175, 180, 186, 187, 191, 193, 204, 223, 225, 268, 287, 295], "ζ = 1/4*": [29, 29, 56, 63, 71, 73, 87, 87, 100, 142, 144, 154, 174, 182, 186, 188, 192, 194, 202, 226, 227, 269, 287, 296], "ζ = 1/2*": [46, 47, 61, 66, 70, 81, 83, 95, 107, 140, 141, 149, 176, 181, 186, 188, 193, 197, 199, 226, 229, 269, 287, 297], "ζ = 3/4*": [51, 54, 56, 61, 68, 73, 74, 90, 125, 135, 141, 146, 177, 182, 182, 191, 193, 195, 204, 224, 226, 268, 288, 296], "ζ = 1": [49, 54, 54, 57, 58, 69, 70, 93, 126, 134, 137, 149, 177, 179, 184, 189, 195, 199, 206, 223, 224, 267, 289, 295]}, "(0, ζ, 0)": {"ζ = 0": [0, 0, 0, 64, 65, 77, 89, 93, 99, 144, 145, 154, 175, 180, 186, 187, 191, 193, 204, 223, 225, 268, 287, 295], "ζ = 1/4*": [23, 26, 47, 65, 67, 76, 89, 91, 98, 143, 144, 155, 176, 179, 184, 189, 191, 194, 205, 222, 226, 269, 286, 295], "ζ = 1/2*": [39, 49, 63, 67, 70, 80, 88, 90, 94, 138, 144, 154, 176, 179, 182, 190, 193, 197, 205, 221, 226, 269, 287, 295], "ζ = 3/4*": [47, 57, 61, 62, 66, 70, 72, 94, 116, 132, 144, 150, 176, 181, 183, 190, 195, 198, 205, 222, 225, 268, 288, 295], "ζ = 1": [49, 54, 54, 57, 58, 69, 70, 93, 126, 134, 137, 149, 177, 179, 184, 189, 195, 199, 206, 223, 224, 267, 289, 295]}, "(0, 0, ζ)": {"ζ = 0": [0, 0, 0, 64, 65, 77, 89, 93, 99, 144, 145, 154, 175, 180, 186, 187, 191, 193, 204, 223, 225, 268, 287, 295], "ζ = 1/8*": [19, 19, 32, 63, 65, 76, 88, 91, 97, 144, 145, 154, 174, 181, 186, 188, 191, 193, 204, 225, 226, 269, 287, 296], "ζ = 1/4*": [33, 35, 61, 61, 66, 72, 84, 87, 92, 141, 146, 154, 172, 183, 188, 188, 193, 193, 203, 228, 229, 272, 288, 298], "ζ = 3/8*": [42, 45, 60, 64, 68, 79, 82, 83, 95, 132, 146, 153, 170, 184, 188, 190, 194, 195, 203, 230, 233, 275, 290, 300], "ζ = 1/2": [44, 48, 60, 64, 67, 76, 80, 83, 111, 121, 146, 152, 169, 185, 188, 191, 195, 196, 204, 231, 234, 276, 290, 300]}}, "density_of_states": {"bin_width_cm-1": 20, "percent_of_modes": [0, 1, 9, 15, 10, 2, 6, 8, 6, 19, 4, 8, 0, 4, 7, 1]}, "mean_frequency_cm-1": 155, "mean_frequency_by_element_cm-1": {"Cu": 125, "As": 173, "Se": 147, "S": 248}, "debye_temperature_of_the_mean_frequency_K": 297, "widest_gap_cm-1": 33, "branch_groups": [{"branches": 12, "range_cm-1": [0, 155], "kinetic_energy_percent": {"Cu": 54, "Se": 33}}, {"branches": 7, "range_cm-1": [169, 206], "kinetic_energy_percent": {"Se": 61, "Cu": 31}}, {"branches": 2, "range_cm-1": [217, 234], "kinetic_energy_percent": {"As": 58, "Se": 35}}, {"branches": 1, "range_cm-1": [267, 277], "kinetic_energy_percent": {"S": 69, "As": 27}}, {"branches": 2, "range_cm-1": [285, 302], "kinetic_energy_percent": {"S": 82, "Cu": 13}}], "zero_point_energy_meV_per_atom": 28.8, "vibrational_free_energy_meV_per_atom": {"50 K": 28, "100 K": 23, "200 K": 1, "298 K": -31, "600 K": -175, "1000 K": -425}, "vibrational_entropy_J_per_K_mol_atoms": {"50 K": 4.9, "100 K": 13.6, "200 K": 27.3, "298 K": 36.5, "600 K": 53.4, "1000 K": 66.0}, "isochoric_heat_capacity_J_per_K_mol_atoms": {"50 K": 8.6, "100 K": 16.6, "200 K": 22.1, "298 K": 23.6, "600 K": 24.6, "1000 K": 24.8}, "isochoric_specific_heat_at_298_K_J_per_g_K": 0.353, "mean_on_site_force_constant_N_per_m": {"Cu": 72, "As": 155, "Se": 118, "S": 127}, "rms_displacement_along_one_axis_at_298_K_Å": {"Cu": 0.126, "As": 0.092, "Se": 0.102, "S": 0.103}, "rms_displacement_along_one_axis_at_0_K_Å": {"Cu": 0.052, "As": 0.042, "Se": 0.044, "S": 0.052}, "rms_displacement_by_axis_at_298_K_Å": {"Cu": {"a": 0.127, "b": 0.125, "c": 0.126}, "As": {"a": 0.094, "b": 0.092, "c": 0.092}, "Se": {"a": 0.104, "b": 0.1, "c": 0.104}, "S": {"a": 0.101, "b": 0.104, "c": 0.103}}}, "ground_state": {"method": "r²SCAN", "program": "dft", "energy_above_hull_meV_per_atom": 13, "magnetic_order": "none"}, "notes_on_the_results": {"notes": ["For the interpolation, each force constant is shared among its pair's periodic images, with weights that fall as the seventh power of their distance, and the shares are then adjusted to meet Born and Huang's conditions of rotational invariance and zero stress. That leaves the modes at the superlattice's own wavevectors as they were calculated.", "The zone's boundary is listed only where a wave doubles the cell. The softest mode there has 50% of its kinetic energy on Cu and 48% on Se, and moves the atoms mostly along a. Cu moves furthest.", "It's calculated as a metal, without LO–TO splitting, so if the real crystal has a gap, the top of each band of modes may be too low.", "The dispersion's lines are in the reciprocal axes of the conventional cell, and run from Γ up to the wave that doubles the primitive cell. A point with * is interpolated, which is least sure for the lowest branches, and can make a real mode imaginary, or an imaginary one real."]}, "run_times": {"this_property": ["r²SCAN single point, 121 runs: from 25 s (8 atoms, 600 k-points) to 2.4 min (16 atoms, 300 k-points) on 16 vCPUs (AMD EPYC), summing to 2.4 h.", "phonopy, phonon spectrum and thermal properties from given force constants (8 atoms): 2 s on 4 vCPUs (AMD EPYC).", "phonopy, phonon spectrum and thermal properties from given force constants (8 atoms): 2 s on 1 vCPU (Intel Xeon).", "phonopy, phonon density of states from given force constants (8 atoms): 1 s on 1 vCPU (Intel Xeon).", "phonopy, phonon dispersion from given force constants (8 atoms): 1 s on 1 vCPU (Intel Xeon).", "Together these used 39 vCPU-hours."]}}